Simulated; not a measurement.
{"formula": "Ca2Rh2In", "space_group": "C2/c", "property": "orbital make-up of the electronic states", "method": {"name": "r²SCAN, with Löwdin's projections of the states", "program": "our DFT code", "known_error": "In our tests on 61 crystals, our DFT code and VASP agreed within 0.05 eV on a centre and 1 point on a share nine times in ten, but another choice of orbitals often changes a share by 10 to 60% of itself, and typically moves a centre by 0.1 eV, or by 0.3 for an early metal's d and 0.7 for a metal's p."}, "notes": ["Our DFT code projects the states on free atoms' orbitals, made orthogonal by Löwdin's method, and our own script averages over energy, so counts and shares are approximate.", "A shell's centre is the mean energy of the middle 80% of its filled states, over all its element's atoms, and its marks are the means around their 10% and 90% points. Its count includes its share of the bonds, so a formally empty shell has one too.", "Energies are from the Fermi level, and states are counted down to −12 eV, or −17 for In 5s and In 5p. A shell may have gaps between its marks, so its centre is a mean and needn't be a level. Weight in a distant band can pull a mark far out, and the centre too.", "Densities of states are of both spins, and are converged to about 5%, except beside narrow peaks and in dips. Those at the Fermi level are averaged over about 0.1 eV, so beside a steep edge they take in its tail.", "The rest of the states lies in shells that aren't named, such as most elements' outer s, or in no orbital, as between the atoms. Most metals' empty p shells aren't projected on, so their neighbours' counts and shares take in part of that weight.", "The empty d shell of Ca is projected on for the shares, and not for the counts.", "The d shell of Ca is wide enough to take in part of the neighbours' states, so its weight at the Fermi level can be too high.", "These states are calculated without spin–orbit coupling, which would split In 5p."], "values": {"filled_shells": {"Rh 4d": {"electrons_per_atom": 8.7, "centre_eV": -1.83, "lower_mark_eV": -3.0, "upper_mark_eV": -0.7}, "In 5s": {"electrons_per_atom": 1.4, "centre_eV": -5.73, "lower_mark_eV": -6.7, "upper_mark_eV": -1.6}, "In 5p": {"electrons_per_atom": 2.3, "centre_eV": -2.39, "lower_mark_eV": -3.6, "upper_mark_eV": -0.7}}, "states_at_the_fermi_level_per_eV_per_atom": 0.43, "mean_states_per_eV_per_atom_in_ranges_from_the_fermi_level": {"−1.5 to 0 eV": 1.17, "−0.3 to 0 eV": 0.54, "0 to 0.3 eV": 0.39, "0 to 1.5 eV": 0.45}, "shares_at_the_fermi_level_percent": {"Rh 4d": 41, "In 5p": 20, "Ca 3d": 16, "In 5s": 4, "the rest": 19}, "states_at_the_fermi_level_per_eV_per_atom_of_its_element": {"Ca 3d": 0.17, "Rh 4d": 0.44, "In 5s": 0.091, "In 5p": 0.43}}, "structure": {"cell": {"a": 10.242, "b": 5.657, "c": 7.911, "beta": 104.32}, "sites": [["Ca", "8f", 0.1471, 0.1445, 0.1455], ["Rh", "8f", 0.1415, 0.3499, 0.5098], ["In", "4e", 0, 0.6214, 0.25]], "relaxed_in": "r²SCAN", "starting_structure": "a calculated one, made by putting other elements into a structure from the Materials Project or the Crystallography Open Database and relaxing it with the learned potential PET-OMat"}, "ground_state": {"method": "r²SCAN", "program": "our DFT code", "energy_above_hull_meV_per_atom": 14, "magnetic_order": "none"}, "notes_on_the_results": {"notes": ["Within 1.5 eV of the Fermi level the density of states, per eV and atom and averaged over about 0.1 eV, is highest (2.33) at −1.30 eV. It stays above half of that from −2.93 to −0.98 eV, which reaches beyond those 1.5 eV. Within 1.5 eV of the Fermi level it is lowest (0.35) at +1.10 eV.", "The remaining notes are on the crystal's structure and ground state.", "The crystal lies 14 meV per atom above another structure of this formula, one from OQMD in space group Immm."]}, "run_times": {"this_property": ["Our DFT code, r²SCAN single point with density of states, 2 runs (10 atoms, 245 k-points, 1,764-point k-mesh for the density of states): 43 to 44 s each on 16 vCPUs (AMD EPYC).", "Of these, the runs added for the analysis of the shells (methods run: r²SCAN) used 12 vCPU-minutes.", "Of these, the runs added for the analysis of the Fermi level (methods run: r²SCAN) used 11 vCPU-minutes.", "A calculation may also rest on runs that weren't added for it."]}}